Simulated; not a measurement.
{"formula": "Sr2UZrO6", "space_group": "P2_1/c", "property": "effective masses", "method": {"name": "r²SCAN+U without spin–orbit coupling or phonons, as the bare bands' conductivity masses, averaged over each edge's carriers at 300 K", "program": "The DFT code and BoltzTraP2 26.3.1"}, "notes": ["A carrier's mass is the harmonic mean over directions.", "The distance to the next band is the least at one k-point, among the states within 0.1 eV of the edge.", "The moments are held in their order, which a real crystal may have lost at 300 K. Another order, even of nearly the same energy, can halve or double a heavy mass.", "These masses can depend strongly on the U, and with the same U two codes differed by a quarter in one of our tests. Real carriers in such a crystal may hop as small polarons, which are left out.", "In reality an actinide's 5f bands are much changed by spin–orbit coupling and by correlation, which are left out, so the figures for any edge that is made of them are only a rough guide.", "Coordinates of k are in the reciprocal axes of the conventional cell.", "The remaining notes are on the crystal's structure and ground state.", "The ground state's moments on uranium are the spins alone, without the orbital moments that spin–orbit coupling brings. The real moments on uranium, and their order, may be quite different, or they may vanish.", "In our tests on UO₂, CeO₂ and CeF₃, the gap in r²SCAN+U was about 1 to 3 eV too narrow (against the measured gaps in Chen and Kaltsoyannis, J. Phys. Chem. C 126, 11426, 2022; Lukens et al., Chemical Science, 2023; and Itoh et al., Journal of Luminescence, 2009).", "With spin–orbit coupling a gap in r²SCAN+U is usually too narrow, so it needn't be nearer the real one than the gap without.", "r²SCAN+U can choose the wrong magnetic order, or give one to a crystal that really has none."], "caution": "Some of these results are doubtful; see the notes after them.", "structure": {"cell": {"a": 5.93, "b": 6.008, "c": 10.303, "beta": 125.22}, "sites": [["Sr", "4e", 0.2594, 0.0405, 0.7502], ["U", "2a", 0, 0, 0], ["Zr", "2d", 0.5, 0, 0.5], ["O", "4e", 0.1642, 0.0321, 0.2591], ["O", "4e", 0.2636, 0.6992, 0.0487], ["O", "4e", 0.3547, 0.2131, 0.0497]], "relaxed_in": "r²SCAN+U (U = 1 eV on uranium)", "starting_structure": "a calculated one from the Alexandria database"}, "values": {"electron_mass_mₑ": 2.3, "electron_masses_by_direction_mₑ": {"along b": 1.6, "at 15° from the normal to the bc plane": 2.3, "at 15° from c": 4.1}, "electron_density_of_states_mass_mₑ": 2.3, "effective_density_of_conduction_states_at_300_K_per_cm3": 8.9e+19, "conduction_bottom_at": "zone-boundary point k = (0.5, 0, −1)", "distance_to_the_next_conduction_band_of_its_spin_eV": 0.09, "hole_mass_mₑ": 17, "hole_masses_by_direction_mₑ": {"at 9° from a": 14, "along b": 15, "at 9° from the normal to the ab plane": 28}, "hole_density_of_states_mass_mₑ": 9.6, "effective_density_of_valence_states_at_300_K_per_cm3": 7.5e+20, "valence_top_at": "Γ", "distance_to_the_next_valence_band_of_its_spin_eV": 0.34}, "ground_state": {"method": "r²SCAN+U", "program": "dft", "energy_above_hull_meV_per_atom": 27, "magnetic_order": "antiferromagnetic", "kind_of_order_is_decided_in_this_method": false}, "notes_on_the_results": {"notes": ["HSE06 puts the valence top at zone-boundary point k = (0.5, 0, −0.5), so the holes' masses may differ from these.", "The gap of these bands, 1.59 eV, is well under HSE06's, 2.78, so their edges may be other states than the real ones, or have other shapes.", "The remaining notes are on the crystal's structure and ground state.", "The magnetic order is undecided, since the lowest states are too close to rank with confidence.", "The gap depends on the order: in r²SCAN+U and on the same k-points, another state, with a net moment of 2.0 μB per formula unit, has a gap that is 0.12 eV narrower."], "on_the_method": {"known_error": "We have no test on magnets or on bands as narrow as its holes', whose masses depend strongly on the functional and the U, and whose real carriers often hop as small polarons."}}, "run_times": {"this_property": ["r²SCAN+U single point with band energies, 5 runs (20 atoms, 140 k-points, spin-polarised): from 1.8 min (bands at 101 k-points) to 3.9 min (bands at 320 k-points) on 16 vCPUs (Intel Xeon), summing to 14 min.", "BoltzTraP2, band interpolation and Boltzmann transport (20 atoms, 10 bands, 544 irreducible k-points): 7 s on 4 vCPUs (AMD EPYC).", "Together these used 3.7 vCPU-hours."]}}